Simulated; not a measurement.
{"formula": "Na2Ca(SO4)2", "space_group": "C2/c", "property": "electric field gradients and quadrupole couplings", "method": {"name": "r²SCAN", "program": "dft", "known_error": "In our tests on 74 crystals, 83 quadrupole couplings of various elements lay typically 10% from the measured ones, and within 25% four times in five, though small ones can be far off."}, "notes": ["The gradients are for atoms at rest. Vzz is the tensor's principal value of largest size. A coupling is the size of eQVzz/h, for the isotope's tabulated quadrupole moment Q (Stone, IAEA, INDC(NDS)-0833, 2021). A site's number counts its element's sites in the structure's order.", "The remaining notes are on the crystal's structure and ground state.", "The gap in r²SCAN is typically 20 to 30% too narrow, by our tests."], "caution": "Some of these results are doubtful; see the notes after them.", "structure": {"cell": {"a": 10.04, "b": 8.278, "c": 8.473, "beta": 111.32}, "sites": [["Na", "8f", 0.1402, 0.0526, 0.4353], ["Ca", "4e", 0, 0.5604, 0.25], ["S", "8f", 0.1852, 0.285, 0.1891], ["O", "8f", 0.1134, 0.128, 0.1331], ["O", "8f", 0.1241, 0.4139, 0.0615], ["O", "8f", 0.1597, 0.2278, 0.7748], ["O", "8f", 0.1616, 0.3354, 0.3455]], "relaxed_in": "r²SCAN", "starting_structure": "a measured one from the Crystallography Open Database"}, "values": {"sites": {"Na": {"Vzz_1e21_V_per_m2": 0.62, "asymmetry": 0.93, "Vzz_axis": "at 77° to its shortest bond (to O)", "isotope": "23Na", "quadrupole_coupling_size_MHz": 1.55, "highest_NQR_line_MHz": 0.879}, "Ca": {"Vzz_1e21_V_per_m2": 2.2, "asymmetry": 0.49, "isotope": "43Ca", "quadrupole_coupling_size_MHz": 2.17, "highest_NQR_line_MHz": 0.453}, "S": {"Vzz_1e21_V_per_m2": 0.23, "asymmetry": 0.84, "isotope": "33S", "quadrupole_coupling_size_MHz": 0.383, "highest_NQR_line_MHz": 0.213}, "O1": {"Vzz_1e21_V_per_m2": 13.4, "asymmetry": 0.06, "isotope": "17O", "quadrupole_coupling_size_MHz": 8.32, "highest_NQR_line_MHz": 2.49}, "O2": {"Vzz_1e21_V_per_m2": 13.1, "asymmetry": 0.06, "isotope": "17O", "quadrupole_coupling_size_MHz": 8.14, "highest_NQR_line_MHz": 2.44}, "O3": {"Vzz_1e21_V_per_m2": 13.3, "asymmetry": 0.05, "isotope": "17O", "quadrupole_coupling_size_MHz": 8.25, "highest_NQR_line_MHz": 2.47}, "O4": {"Vzz_1e21_V_per_m2": 13.2, "asymmetry": 0.08, "isotope": "17O", "quadrupole_coupling_size_MHz": 8.16, "highest_NQR_line_MHz": 2.45}}}, "ground_state": {"method": "r²SCAN", "program": "dft", "energy_above_hull_meV_per_atom": 0, "magnetic_order": "none"}, "notes_on_the_results": {"notes": ["Where the asymmetry is near 1, Vzz's sign and axis say little."]}, "run_times": {"this_property": ["r²SCAN single point with electric field gradients (26 atoms, 147 k-points): 9 s on 16 vCPUs (AMD EPYC)."]}}